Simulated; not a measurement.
{"formula": "Au2In2Bi", "space_group": "Cmc2_1", "property": "optical response and colour of a metal", "method": {"name": "r²SCAN", "program": "dft", "known_error": "In our tests on 21 metals, its reflectance near 633 nm missed the measured one by 4 percentage points in the median, but by 19 to 28 in copper, TiN and AuAl₂, and in an earlier test by 38 in VN."}, "notes": ["The spectrum is that of independent particles, without local fields or spin–orbit coupling. The free electrons' damping isn't calculated, but taken as 0.1 eV. The transitions between bands are smeared by 0.1 eV, and their lifetimes, which would smooth peaks and dips, are left out.", "A reflectance is a flat surface's at normal incidence, and the colour is that of its mirror reflection in daylight. They and ε are means over polarisations. The film is free-standing and has that mean ε, and the sunlight is AM1.5G. The sphere is far smaller than the wavelength, and a value for a range is a mean over photon energy.", "r²SCAN puts the filled d bands of Au too high, so any transitions from them begin too low, in a true metal by some tenths of an eV.", "The lowest plasmon is taken as the first energy at which ε₁ rises through zero with an ε₂ under 2, or under 5 if that zero is sharp. The strongest peak of energy loss can lie far higher. Over 8 eV ε₁ often grazes zero, so the plasmon can be many eV wide, and another zero could have counted. Its energy hasn't been tested against measurement."], "values": {"unscreened_plasma_energy_of_free_electrons_eV": 4.94, "least_unscreened_plasma_energy_over_polarisations_eV": 4.28, "polarisation_of_plasmon_and_onset": "along a", "lowest_plasmon_eV": 11.02, "interband_onset_eV": null, "reflectance_percent": {"450 nm": 75, "550 nm": 77, "633 nm": 77, "650 nm": 78}, "permittivity_at_633_nm": {"ε1": -25, "ε2": 27}, "interband_ε2": {"0.5 eV": 141, "0.75 eV": 91, "1 eV": 86, "1.25 eV": 63, "1.5 eV": 44, "2 eV": 25, "3 eV": 10, "5 eV": 3.8}, "plasmonic_quality_−ε1/ε2_at_633_nm": 0.93, "colour_CIELAB": {"L*": 90, "a*": 0, "b*": 1, "C*": 1}, "sunlight_absorbed_by_an_opaque_piece_percent": 22, "daylight_through_a_10_nm_film_percent": 15, "width_of_hyperbolic_range_eV": 0.0, "absorption_of_a_small_sphere_in_water_um2_per_um3": {"400 to 700 nm": 9.5, "700 to 1350 nm": 2.1}, "mean_interband_ε2_from_800_to_2500_nm": 80}, "structure": {"cell": {"a": 4.224, "b": 19.203, "c": 5.844}, "sites": [["Au", "4a", 0, 0.1506, 0], ["Au", "4a", 0, 0.329, 0.1572], ["In", "4a", 0, 0.2737, 0.7093], ["In", "4a", 0, 0.4542, 0.453], ["Bi", "4a", 0, 0.0869, 0.4444]], "relaxed_in": "r²SCAN", "starting_structure": "a calculated one from the Alexandria database"}, "ground_state": {"method": "r²SCAN", "program": "dft", "energy_above_hull_meV_per_atom": 87, "magnetic_order": "none"}, "notes_on_the_results": {"notes": ["The free electrons' plasma energy is 4.94 eV (5.9 along a, 4.3 along b and 4.5 along c). The plasmon is given for light polarised along a, where the crystal conducts best. With the transitions between bands, the lowest plasmon lies at 11.02 eV, where that polarisation's ε₁ rises through zero and ε₂, with the free electrons' part, is 0.95.", "For light polarised along a, the ε₂ of the transitions between bands is already over 1 at 0.3 eV, the lowest energy that is looked at, so no onset is given. A clear window, in which it stays under 1 just above the plasmon, is looked for only where the plasmon lies under 5 eV.", "At 633 nm, depending on the polarisation, it reflects 80% along a, 79% along b and 74% along c, a contrast of 6 points.", "The absorption of a small sphere of it in water has no strong, clear peak between 0.5 and 5 eV, but rises to 140 μm² per μm³ by 5 eV. The sphere's plasmon needs ε₁ near −3.5 and a small ε₂."]}, "run_times": {"this_property": ["r²SCAN single point with independent-particle optics (10 atoms, 280 k-points, 140-point k-mesh for the optics, 149 bands, k·p interpolation between the k-points): 2.4 min on 4 vCPUs (AMD EPYC)."]}}